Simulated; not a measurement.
{"title": "A matched pair for the selective deposition of Ru: Ru(tmm)(CO)₃, with pyridine as the inhibitor, on oxidised Mo and on SiO₂", "precursor": "Ru(tmm)(CO)₃ [tricarbonyl(trimethylenemethane)ruthenium]", "inhibitor": "pyridine", "series": ["Selective deposition: Ru(tmm)(CO)₃ [tricarbonyl(trimethylenemethane)ruthenium], after pyridine, on two surfaces. The first is each member in turn, and the second is amorphous SiO₂ with 4.1 OH per nm²", "Selective deposition: Ru(tmm)(CO)₃ [tricarbonyl(trimethylenemethane)ruthenium], after each inhibitor, on two surfaces. The first is amorphous MoO₃ with 4.1 OH per nm² (a model of molybdenum's native oxide), and the second is amorphous SiO₂ with 4.1 OH per nm²"], "method": "Plane-wave PAW DFT, on periodic slabs. Learned potentials quenched any glass and proposed the poses and paths, and r²SCAN+rVV10 refined the lowest, so it gives the structures, bond lengths and charges. The other functionals' energies are single points on those structures, with hybrids only where the slab has a gap. A lower pose or path may exist, and only a few sorts of first reaction were searched. On a layer those were up to three sorts at what is left of the surface, and one attack on the inhibitor.", "known_errors": "Such calculations failed our test of whether they predict a measured selectivity. A kinetic rule, which we fixed beforehand, turned their energies into a call of growth on one surface, on the other, or with no selectivity. It was right for 22 of 50 published cases (44%), where always saying “no selectivity” is right for 25. Of the 25 selective cases it got 6 and had 3 backwards, and it called 9 of the other 25 selective. Where all the functionals agreed it was right for 19 of 38. On 24 further cases it got 11, as does that same guess. This tests the slabs, the energies and that rule together, and says nothing of any one energy's accuracy. The simpler comparisons of rates that are given here weren't tested themselves, and neither they nor the methods' agreement should be read as a forecast of whether or where a film grows. Each surface is one small, ideal patch, which is taken to stay as it is. A rate is that of the most reactive site that was found, however scarce, so a face with few such sites can seem as reactive as one with many. Steps, grain boundaries, dirt, later reactions, the precursor's decomposition in the gas and the growth of nuclei are left out, so a ratio of first steps' rates isn't a film's selectivity. This method's transition states missed our check against measurements: r²SCAN+rVV10 put 18 of 19, mostly of small molecules on silicon and metals, lower against the gas than experiments do, and was off by 0.38 eV on average (76% of their mean size, or 3.7 decades in a rate at 250 °C), and rev-vdW-DF2 by 0.30 eV (59%). A second check judged r²SCAN+rVV10's mean errors by pass marks that we fixed beforehand. Its measurements are mostly of small molecules, and its desorptions mostly of weakly bound ones, near 200 K. The 55 free-energy barriers to desorption from metals were 22% off, mostly too high, which passes, but is no better than guessing one value for all (rev-vdW-DF2 was 30% off, mostly too low, and misses). Without Au and Ag r²SCAN+rVV10's error is 32%, which would miss. The 31 on bare oxides and graphite were 18% off, which passes (rev-vdW-DF2 was 29% off, and misses). The 20 prefactors of desorption were 1.5 decades off, mostly too high, which only just passes, but is no better than guessing one value for all. The 16 free-energy barriers to a first reaction on metals were 26% off, mostly too low, which misses (rev-vdW-DF2 was 26% off, mostly too low, and misses). The 14 free-energy barriers to a layer's decomposition on metals were 51% off, mostly too high, which misses, and is no better than guessing one value for all (rev-vdW-DF2 was 50% off, and misses). The worst was four times too high, in a perfect layer that left its fragments no free site, and 3 more layers gave no value. The 10 chances that a precursor reacts at a collision were 4.2 decades off, too high in 8, which misses, and is no better than guessing one value for all (rev-vdW-DF2 was 4.0 decades off, too high in 8, and misses). About half of those references are our estimates from the dose that saturates a face, whereas the calculation is for its best site. The 12 chances that H₂ or CH₄ reacts at a collision with a metal were 1.6 decades off, too high in 12, which passes (rev-vdW-DF2 was 1.0 decades off, too high in 10, and passes). The 43 full layers' densities were 27% off, which misses. On metals the outcome was right for 42 of 43 molecules that react on heating, and 18 of 27 that leave whole, which misses. Another 5 of its slowest cases hadn't ended. No rate was checked for a precursor of Mo, Ru or Hf, on a native oxide, or for any precursor on a layer. The SiO₂ slab isn't in its lowest form. The values here count from the slab as it was prepared, unless they say otherwise.", "definitions": "Energies are electronic ones, in eV, with no zero-point term. A binding energy, a top and a reaction energy count from the surface and the molecule apart, and are negative where they lie lower. A reaction's top is its highest saddle, or what stands in for one, and its products may lie higher still. Its barrier is that top above the whole molecule's bound state, as it's given. No barrier was searched between that state and the gas or a path's start, so the desorption barrier is taken as the binding's size. A reaction's values are those of the site where its path was followed, and its product may lie lower at another. A table of the fastest reaction's rates takes each method's own fastest at each temperature. But on a layer each reaction's way in from the gas was followed too, and gives the top where it's the harder step. A star marks what is bound to the surface, and ·H a molecule or ligand that has taken up a hydrogen.", "rates": {"about": "Rates are by transition-state theory, from each named method's energies on r²SCAN+rVV10's structures, with a value for each temperature. The spread is the range of the methods' logarithms. rev-vdW-DF2 and optB88-vdW are close kin, so their agreement shows little. Gases are ideal, with their translation, rigid rotation, symmetry number and spin. Calculated vibrations are r²SCAN+rVV10's harmonic ones, of the whole molecule and of the surface's light atoms that it engages. A small imaginary one counts as real, and any under 50 cm⁻¹ is raised to that. Estimated vibrations come from a rule of ours, which turns a gas's rigid motions into soft vibrations and is fitted to calculated ones, so their prefactors are only typical ones. On 919 calculated states, most of them outside that fit, it misses the free energy's thermal part by 12% on average (about 13-fold in a rate at 280 °C), and by far more with bulky ligands, so it's shifted to match a like calculated state where there is one. For a bulky precursor that is bonded or reacting on an insulator's layer, that shift instead comes from fits of ours to how tightly its structure is held, made on about 4,000 calculated states. With each face left out in turn, they miss those states' thermal part by 5% on average (about threefold in a rate at 250 °C). They're less sure in the most crowded states, and at a top that is no saddle. Every site is taken to cover 0.2 nm², to match the calculated one, to ignore its neighbours and to trap each molecule that strikes it while it's empty. Desorption follows from that by detailed balance. “At once” marks a constant over kT/h, about 10¹³ s⁻¹, where this theory fails and no spread is given. A reaction's rate is how fast an unreacted site is converted for good, if that were its only reaction. A product can fall back until its by-product leaves, or until a further step uses it up, which is assumed to take a second. Only the time that a site spends unreacted is counted, so a rate can exceed that step's. A reaction with no barrier, whose product lies below the bound molecule, is taken straight from the gas, with no wait as that molecule, so its rate is an upper limit. The rate includes the wait for a molecule, so it can't exceed the collisions, and methods that all reach that limit may still differ on the barrier. Tunnelling, other conformers and a weakly bound molecule's free gliding are left out, so the spread isn't the whole error. These are single steps on an ideal face, and not rates of growth.", "celsius": [150, 250, 350], "pressures_Pa": {"precursor": 10, "inhibitor": 100}}, "surfaces": {"oxidised Mo": {"is": "amorphous MoO₃ with 4.1 OH per nm² (a model of molybdenum's native oxide)", "note": "This is one patch of 1.5 nm² of one glass, whose sites differ from each other and from other patches'. It has a hollow about 5 Å deep. All of its Mo is Mo(VI), where a real native oxide has lower oxides and the metal beneath it, which can take or give electrons.", "slab's_band_edges_from_the_vacuum_eV": {"r²SCAN+rVV10": {"highest_filled": -8.36, "lowest_empty": -6.07}, "HSE06-D3(BJ)": {"highest_filled": -9.15, "lowest_empty": -5.84}}}, "SiO₂": {"is": "amorphous SiO₂ with 4.1 OH per nm²", "note": "This is one patch of 1.5 nm² of one glass, whose sites differ from each other and from other patches'. It has strained small rings, and hollows about 5 Å deep.", "its_form_here": "These are the values of another form of the surface, 0.02 eV below the prepared one in r²SCAN+rVV10, to which it relaxed once a molecule was taken off.", "slab's_band_edges_from_the_vacuum_eV": {"r²SCAN+rVV10": {"highest_filled": -7.92, "lowest_empty": -1.73}, "HSE06-D3(BJ)": {"highest_filled": -8.86, "lowest_empty": -1.55}}}}, "precursor_on_the_clean_surfaces": {"oxidised Mo": {"cell": "1.46 nm², 105 atoms before the gas, 1×1 k-points and 540 eV", "doubts": ["Some of these results are doubtful; see the notes after them."], "whole_molecule": {"shortest_distances_Å": {"its O to the face's H": 2.04}, "bader_charge_of_the_bound_molecule_e": 0.03, "binding_energy_eV": {"r²SCAN+rVV10": -0.77, "rev-vdW-DF2": -0.65, "optB88-vdW": -0.91, "HSE06-D3(BJ)": -0.72, "spread": "0.26 eV (34%)"}, "vibrations": "calculated", "desorption": {"log10_prefactor_per_second_at_250_C": 17.3, "log10_rate_constant_per_second": {"r²SCAN+rVV10": [9.4, 10.9, 11.9], "rev-vdW-DF2": [10.8, 12.0, 12.9], "optB88-vdW": [7.7, 9.6, 10.8], "HSE06-D3(BJ)": [10.0, 11.4, 12.4], "spread": [3.1, 2.4, 2.1]}}}, "fastest_reaction_by_r²SCAN+rVV10_at_250_C": {"equation": "O–H* + Ru(tmm)(CO)₃ → O–Ru(CO)₃(tmm·H)*", "doubts": ["Some of these results are doubtful; see the notes after them."], "sort": "addition of the face's O–H to its tmm ligand and its Ru", "lengths_at_its_top_Å": {"O–H, parting": 1.34, "H–C, forming": 1.38, "Ru–O, forming": 3.14}, "bader_charge_of_the_gas's_atoms_at_its_end_e": 0.81, "reaction_energy_eV": {"r²SCAN+rVV10": -1.53, "rev-vdW-DF2": -1.27, "optB88-vdW": -1.55, "HSE06-D3(BJ)": -1.53, "ωB97M-V": -1.63, "spread": "0.36 eV (24%)"}, "vibrations": "calculated", "log10_prefactor_per_second_at_250_C": 12.9, "notes_on_the_results": {"doubts": ["Its reaction energy is that of a lower form of the product, to which no way was calculated."]}}, "other_reactions": [{"equation": "Ru(tmm)(CO)₃ → C₇H₅O₃Ru* + H*, by C–H scission", "r²SCAN+rVV10": {"reaction_energy_eV": -1.22}, "notes_on_the_results": {"doubts": ["No path was found."]}}, {"equation": "Ru(tmm)(CO)₃ → Ru(tmm)(CO)₂* + CO", "doubts": ["Its top is the highest structure on the lowest way through all that DFT's search calculated, and may be no true saddle."], "r²SCAN+rVV10": {"reaction_energy_with_the_by_product_in_the_gas_eV": 0.41}}], "notes_on_the_results": {"doubts": ["D3's coefficients for Mo switch near these structures, by a step of about 0.18 eV for each such atom, so HSE06-D3(BJ)'s values are less sure."]}}, "SiO₂": {"whole_molecule": {"shortest_distances_Å": {"its O to the face's H": 2.04}, "bader_charge_of_the_bound_molecule_e": 0.04, "binding_energy_eV": {"r²SCAN+rVV10": -0.86, "rev-vdW-DF2": -0.73, "optB88-vdW": -1.06, "HSE06-D3(BJ)": -0.93, "ωB97M-V": -0.89, "spread": "0.33 eV (38%)"}, "vibrations": "calculated", "desorption": {"log10_prefactor_per_second_at_250_C": 17.6, "log10_rate_constant_per_second": {"r²SCAN+rVV10": [8.8, 10.5, 11.6], "rev-vdW-DF2": [10.3, 11.7, 12.7], "optB88-vdW": [6.3, 8.5, 9.9], "HSE06-D3(BJ)": [7.9, 9.8, 11.0], "ωB97M-V": [8.4, 10.2, 11.4], "spread": [4.0, 3.2, 2.8]}}}, "fastest_reaction_by_r²SCAN+rVV10_at_250_C": {"equation": "O–H* + Ru(tmm)(CO)₃ → O–Ru(CO)₃(tmm·H)*", "doubts": ["Some of these results are doubtful; see the notes after them."], "sort": "addition of the face's O–H to its tmm ligand and its Ru", "lengths_at_its_top_Å": {"O–H, parting": 1.51, "H–C, forming": 1.3, "Ru–O, forming": 3.41}, "bader_charge_of_the_gas's_atoms_at_its_end_e": 0.73, "reaction_energy_eV": {"r²SCAN+rVV10": -1.23, "rev-vdW-DF2": -1.05, "optB88-vdW": -1.39, "HSE06-D3(BJ)": -1.19, "ωB97M-V": -1.33, "spread": "0.34 eV (28%)"}, "vibrations": "calculated", "log10_prefactor_per_second_at_250_C": 12.0, "notes_on_the_results": {"doubts": ["By r²SCAN+rVV10 at 250 °C its product mostly falls back, so its rate rests on the assumed further step, and would be higher if that is quicker.", "Its reaction energy is that of a lower form of the product, to which no way was calculated."]}}, "other_reactions": [{"equation": "Ru(tmm)(CO)₃ → Ru(tmm)(CO)₂* + CO", "doubts": ["Some of these results are doubtful; see the notes after them."], "r²SCAN+rVV10": {"reaction_energy_with_the_by_product_in_the_gas_eV": 0.93}, "notes_on_the_results": {"doubts": ["Its saddle is very loose, or another motion's."]}}]}}, "inhibitor_on_the_clean_surfaces": {"oxidised Mo": {"cell": "1.46 nm², 105 atoms before the gas, 1×1 k-points and 540 eV", "doubts": ["Some of these results are doubtful; see the notes after them."], "whole_molecule": {"shortest_distances_Å": {"its N to the face's Mo": 2.28}, "bader_charge_of_the_bound_molecule_e": 0.19, "binding_energy_eV": {"r²SCAN+rVV10": -0.9, "rev-vdW-DF2": -0.87, "optB88-vdW": -0.99, "HSE06-D3(BJ)": -0.96, "ωB97M-V": -0.91, "spread": "0.12 eV (13%)"}, "vibrations": "calculated", "desorption": {"log10_prefactor_per_second_at_250_C": 17.5, "log10_rate_constant_per_second": {"r²SCAN+rVV10": [8.3, 10.1, 11.3], "rev-vdW-DF2": [8.7, 10.4, 11.5], "optB88-vdW": [7.3, 9.2, 10.6], "HSE06-D3(BJ)": [7.7, 9.6, 10.8], "ωB97M-V": [8.3, 10.0, 11.2], "spread": [1.4, 1.2, 0.9]}}}, "fastest_reaction_by_r²SCAN+rVV10_at_250_C": {"equation": "pyridine → C₅H₅N(H)*, with what it took from the face in brackets", "doubts": ["Some of these results are doubtful; see the notes after them."], "sort": "a reaction in which the face's O–H bond parts", "bader_charge_of_the_gas's_atoms_at_its_end_e": 0.4, "reaction_energy_eV": {"r²SCAN+rVV10": -1.74, "rev-vdW-DF2": -1.64, "optB88-vdW": -1.87, "HSE06-D3(BJ)": -1.76, "ωB97M-V": -1.75, "spread": "0.23 eV (13%)"}, "vibrations": "calculated", "notes_on_the_results": {"doubts": ["No barrier was found on the path to its product. By r²SCAN+rVV10 at 250 °C its product mostly falls back, so its rate rests on the assumed further step, and would be higher if that is quicker."]}}, "other_reactions": [{"equation": "pyridine → C₅H₄N* + H*, by C–H scission", "r²SCAN+rVV10": {"reaction_energy_eV": -1.05}, "notes_on_the_results": {"doubts": ["No path was found."]}}], "notes_on_the_results": {"doubts": ["D3's coefficients for Mo switch near these structures, by a step of about 0.18 eV for each such atom, so HSE06-D3(BJ)'s values are less sure."]}}, "SiO₂": {"whole_molecule": {"shortest_distances_Å": {"its N to the face's H": 1.55}, "bader_charge_of_the_bound_molecule_e": 0.1, "binding_energy_eV": {"r²SCAN+rVV10": -1.17, "rev-vdW-DF2": -1.15, "optB88-vdW": -1.32, "HSE06-D3(BJ)": -1.28, "ωB97M-V": -1.12, "spread": "0.20 eV (17%)"}, "vibrations": "calculated", "desorption": {"log10_prefactor_per_second_at_250_C": 16.7, "log10_rate_constant_per_second": {"r²SCAN+rVV10": [3.8, 6.3, 7.9], "rev-vdW-DF2": [4.1, 6.5, 8.1], "optB88-vdW": [2.1, 4.9, 6.8], "HSE06-D3(BJ)": [2.5, 5.3, 7.1], "ωB97M-V": [4.4, 6.7, 8.3], "spread": [2.3, 1.8, 1.5]}}}, "reactions": "None was found, of the sorts that are searched."}}, "inhibitor_layers": {"oxidised Mo": {"form": "a layer of C₅H₄N and H from pyridine, held by C–O bonds (pyridine → C₅H₄N* + H*)", "doubts": ["Some of these results are doubtful; see the notes after them."], "molecules_in_the_cell": 3, "molecules_per_nm2": 2.0, "height_Å": 2.1, "bonds_to_the_face": {"C–O": {"for_each_molecule": 1.0, "mean_Å": 1.28}}, "hydrogen_bonds": {"its N–H to the face's O": {"for_each_molecule": 1.0, "mean_Å": 1.73}}, "share_of_the_face_hidden_from_above": 0.52, "widest_opening_from_above_Å": 6.6, "widest_opening_with_one_missing_Å": 7.9, "face's_protons_left_in_the_cell": {"O–H": 6}, "energy_of_adding_the_first_eV": {"r²SCAN+rVV10": -1.86, "rev-vdW-DF2": -1.65, "optB88-vdW": -1.77, "HSE06-D3(BJ)": -2.21, "spread": "0.56 eV (30%)"}, "notes_on_the_results": {"doubts": ["No path was found to this form, so the layer may not form.", "The layer that we call full hides 52% of the face, not counting the face's own groups, and has an opening 6.6 Å wide. One more molecule can be added, and only our criterion on its energy stops the layer there.", "A proton moved as the first molecule relaxed, so that its energy is that of C₅H₅N, and not quite its equation's.", "The relaxation of the cell with 3 molecules stopped with a force of 0.23 eV/Å.", "The program warned of the cell with 3 molecules (changed order).", "The program warned of the cell with 4 molecules (changed order, unconfirmed state).", "The program warned of the layer with a hole (changed order).", "D3's coefficients for Mo switch near these structures, by a step of about 0.18 eV for each such atom, so HSE06-D3(BJ)'s values are less sure."]}}, "SiO₂": {"form": "a layer of whole pyridine molecules (pyridine → pyridine*)", "doubts": ["Some of these results are doubtful; see the notes after them."], "molecules_in_the_cell": 3, "molecules_per_nm2": 2.1, "height_Å": 2.8, "hydrogen_bonds": {"the face's O–H to its N": {"for_each_molecule": 1.0, "mean_Å": 1.63}}, "share_of_the_face_hidden_from_above": 0.55, "widest_opening_from_above_Å": 5.6, "widest_opening_with_one_missing_Å": 5.7, "face's_protons_left_in_the_cell": {"O–H": 6}, "energy_of_adding_the_first_eV": {"r²SCAN+rVV10": -1.17, "rev-vdW-DF2": -1.15, "optB88-vdW": -1.32, "HSE06-D3(BJ)": -1.28, "ωB97M-V": -1.12, "spread": "0.20 eV (17%)"}, "notes_on_the_results": {"doubts": ["By r²SCAN+rVV10 this form wouldn't be taken up in 100 s at 100 Pa and then stay for a second, between 100 and 300 °C, so the layer may not form.", "The layer that we call full hides 55% of the face, not counting the face's own groups, and has an opening 5.6 Å wide. One more molecule can be added, and only our criterion on its energy stops the layer there."]}}}, "precursor_on_a_full_layer": {"oxidised Mo": {"note": "These take the layer as given, though r²SCAN+rVV10 doesn't show it to stay at 150 or 250 or 350 °C.", "cell": "1.46 nm², with 138 atoms in the slab and its layer, 1×1 k-points and a cutoff of 540 eV", "doubts": ["Some of these results are doubtful; see the notes after them."], "not_searched": ["The clean face's reaction Ru(tmm)(CO)₃ → C₇H₅O₃Ru* + H*, by C–H scission wasn't searched here."], "whole_molecule": {"shortest_distances_Å": {"its C to the face's H": 2.31}, "height_of_its_Ru_above_the_undisturbed_layer's_highest_heavy_atom_Å": 0.0, "bader_charge_of_the_bound_molecule_e": 0.01, "binding_energy_eV": {"r²SCAN+rVV10": -0.89, "rev-vdW-DF2": -0.74, "optB88-vdW": -1.04, "HSE06-D3(BJ)": -0.95, "spread": "0.30 eV (34%)"}, "vibrations": "estimated", "desorption": {"log10_prefactor_per_second_at_250_C": 17.6, "log10_rate_constant_per_second": {"r²SCAN+rVV10": [8.3, 10.1, 11.3], "rev-vdW-DF2": [10.0, 11.5, 12.4], "optB88-vdW": [6.5, 8.6, 10.0], "HSE06-D3(BJ)": [7.6, 9.5, 10.8], "spread": [3.5, 2.9, 2.4]}}}, "other_reactions": [{"equation": "Ru(tmm)(CO)₃ → Ru(tmm)(CO)₂* + CO", "r²SCAN+rVV10": {"reaction_energy_with_the_by_product_in_the_gas_eV": 0.97}}], "notes_on_the_results": {"doubts": ["D3's coefficients for Mo switch near these structures, by a step of about 0.18 eV for each such atom, so HSE06-D3(BJ)'s values are less sure."]}}, "SiO₂": "It wasn't calculated, since this layer isn't shown to stay at any of these temperatures, by any of the methods."}, "precursor_on_a_layer_with_one_molecule_missing": {"SiO₂": "It wasn't calculated, since this layer isn't shown to stay at any of these temperatures, by any of the methods."}, "comparison": {"about": "These are calculated steps on ideal slabs, and no forecast of whether or where a film grows, even where the methods agree. A rule that we built on such steps called 22 of 50 published cases of selective deposition rightly (44%), where always saying “no selectivity” gets 25. What follows comes from the same states as the rates above. The precursor's uptake is how often an empty site gains it for at least a second. Where the bound molecule stays that long, every collision is assumed to count, less any that a calculated saddle before that state turns back. Otherwise it's the collisions times the chance of its likeliest reaction that leaves its central atom there. It has a range where a product can fall back or carry that atom off, or where the whole molecule, if it ignored its neighbours, would fill most sites but leaves within a second, as the further step that uses that state up takes a second or no time. Where r²SCAN+rVV10 has a by-product leave within that second, its calculated exit is the further step, and gives no range. By our own criterion the inhibitor stays where a lone molecule takes the layer's form within 100 s at 100 Pa, and then can't return to the gas within a second. A form that loses an H to a metal, or an acidic one to a bare metallic nitride's N or a metal's adsorbed O (whose hop to the metal is assumed), stays instead unless it's over 0.2 eV uphill in free energy, with that H adsorbed or gone as H₂ at 0.1 Pa, and always where we lack the H's energy. The layer is then taken to be complete, unless heat removes one of its molecules, or takes one over the top of a scission on a metal (other than a β hydrogen's), within a second, which may only thin it, and the precursor then has no rate. Nor has it where a form that wouldn't last crosses such a top, or loses one of two fragments other than H, sooner than it returns to the gas. Otherwise, where no form stays the surface is taken to be clean, though a few molecules may still break there, and where only another form does, whose layer wasn't calculated, the precursor has no rate. A layer is full by our own cut-off on what a further molecule gains, and a missing molecule's site is as it was before the inhibitor came. Further bonds, cross-links and reactions of a molecule's leftover ligands are left out, and only a few sorts of loss were searched. A form that has given off a by-product is assumed not to return, though on a hydroxylated oxide it might, by taking a neighbouring OH's proton.", "the_inhibitor's_fate": {"oxidised Mo": {"note": "These leave out its decomposition, which has no calculated rate."}, "SiO₂": {"r²SCAN+rVV10": ["doesn't stay", "doesn't stay", "doesn't stay"], "rev-vdW-DF2": ["doesn't stay", "doesn't stay", "doesn't stay"], "optB88-vdW": ["doesn't stay", "doesn't stay", "doesn't stay"], "HSE06-D3(BJ)": ["doesn't stay", "doesn't stay", "doesn't stay"], "ωB97M-V": ["doesn't stay", "doesn't stay", "doesn't stay"]}}, "log10_of_the_precursor's_uptake_on_oxidised Mo_over_that_on_SiO₂": {"without the inhibitor": {"r²SCAN+rVV10": [2.4, 2.9, "0.5 to 4.7"], "rev-vdW-DF2": [1.7, "0.9 to 2.7", "-1.0 to 5.1"], "optB88-vdW": [-0.1, "0.0 to 1.7", "-1.5 to 3.8"], "HSE06-D3(BJ)": [2.7, "2.1 to 3.6", "0.1 to 5.5"], "spread": [2.8, 2.9, 2.0]}}, "at_250_C": {"the inhibitor": "By r²SCAN+rVV10, on oxidised Mo the inhibitor has no known fate, and on SiO₂ it doesn't stay.", "without the inhibitor": "By r²SCAN+rVV10, on oxidised Mo the precursor is taken up by reacting (O–H* + Ru(tmm)(CO)₃ → O–Ru(CO)₃(tmm·H)*), at about 10^-1 s⁻¹. On oxidised Mo a reaction whose path wasn't found could be faster. On SiO₂ the precursor is taken up by reacting (O–H* + Ru(tmm)(CO)₃ → O–Ru(CO)₃(tmm·H)*), at about 10^-4 s⁻¹. Its calculated uptake is at least tenfold faster on oxidised Mo by r²SCAN+rVV10 and HSE06-D3(BJ), but left undecided between the two by rev-vdW-DF2 and optB88-vdW."}}, "run_times": {"about": "Measured hours of all the calculations that this pair draws on, most of which other records share. A card is a GPU.", "programs": ["dft", "dft", "PET-MAD-S 1.6.0", "dft-python", "simple-dftd3 1.7"], "r²SCAN+rVV10": {"core_hours": 1498.56}, "rev-vdW-DF2": {"core_hours": 52.69}, "optB88-vdW": {"core_hours": 69.15}, "HSE06-D3(BJ)": {"core_hours": 279.12, "card_hours": 0.12}, "ωB97M-V": {"core_hours": 84.43, "card_hours": 0.22}, "searches, and other runs": {"core_hours": 357.24, "card_hours": 0.31}}}